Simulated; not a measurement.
{"formula": "Cd4TeSe2S", "space_group": "I-42m", "property": "point defect", "of": {"defect": "Te vacancy"}, "method": {"name": "r²SCAN+rVV10 supercell at one k-point, searched from several starting structures in PBEsol, corrected for its size, and set against HSE06's band edges", "program": "VASP 6.6.1, with our DFT code for the band edges and the permittivity, and pydefect 0.10.1 for the correction", "known_error": "Seven anion vacancies' levels were 0.6 eV from measured ones on average; formation energies were 0.5 eV off for Schottky and Frenkel pairs, nearly all in halides, and a like calculation of neutral oxygen vacancies was 0.8 eV off."}, "notes": ["Charges from +2 to 0 were calculated, in a supercell of 48 atoms whose images lie 11.5 Å apart. There, at one mean-value k-point, away from Γ, VASP relaxed seven defect structures with PBEsol, and then, with r²SCAN+rVV10, the best at each charge that the defect held. A relaxation stops, often at its first step in the second functional, once it is predicted to gain under 4 meV more in the first or 8 meV in the second, and that gain is counted. One that runs out of steps may have up to 50 meV left. The size correction (after Kumagai and Oba) uses a static permittivity of 10.0.", "The remaining notes are on the crystal's structure and ground state.", "Without spin–orbit coupling, a narrow gap in r²SCAN+rVV10 of a compound of Sb, Te, Hg or Tl can be too wide as well as too narrow.", "With spin–orbit coupling a gap in r²SCAN+rVV10 is usually too narrow, so it needn't be nearer the real one than the gap without."], "caution": "Some of these results are doubtful; see the notes after them.", "values": {"host_band_gap_eV": 1.56, "stable_charges": [2, 0], "further_charges_may_be_stable": true, "transition_levels": [{"charges": "+2/0", "above_valence_band_eV": 0.99, "below_conduction_band_eV": 0.56}], "formation_energy_with_fermi_level_at_valence_band_top_eV": {"+2": -0.23, "0": 1.76}, "formation_energy_with_fermi_level_in_mid_gap_eV": 1.33, "growth_for_these_energies": {"favours_the_defect": "most", "chemical_potentials_from_elements_at_0_K_eV": {"Te": -1.03}, "in_equilibrium_with": ["the phases into which the crystal would decompose, in its place", "elemental Cd", "solid CdTe from the Materials Project"]}, "opposite_growth": {"chemical_potentials_from_elements_at_0_K_eV": {"Te": 0.0}, "in_equilibrium_with": ["the phases into which the crystal would decompose, in its place", "elemental Te"], "adds_to_formation_energy_eV": 1.03}}, "structure": {"cell": {"a": 6.148, "c": 12.239}, "sites": [["Cd", "8i", 0.2318, 0.2318, 0.6266], ["Te", "2a", 0, 0, 0], ["Se", "4d", 0, 0.5, 0.25], ["S", "2b", 0, 0, 0.5]], "relaxed_in": "r²SCAN+rVV10", "starting_structure": "a calculated one from the Alexandria database"}, "ground_state": {"method": "r²SCAN+rVV10", "program": "our DFT code", "energy_above_hull_meV_per_atom": 11, "magnetic_order": "none"}, "notes_on_the_results": {"notes": ["Aligned by the mean electrostatic potential, HSE06's valence-band top lies 0.26 eV below r²SCAN+rVV10's, and its conduction-band bottom 0.23 eV above r²SCAN+rVV10's, whose gap is 1.07 eV with the supercell's settings. These values leave out spin–orbit coupling, which narrows the ground state's gap by 0.12 eV. Unless it is said below, a deep level stays put while those edges move, so its depth changes by that edge's shift.", "The level (+2/0) takes more than one electron at once (negative U), and there the charge +1 lies 0.50 eV higher by a hydrogen-like estimate.", "At a charge of +2, its 4 nearest Cd (at first 2.80 Å away) move about 0.5 Å outwards. At a charge of 0, its 4 nearest Cd (at first 2.80 Å away) move by up to 0.3 Å outwards and 0.8 Å inwards.", "These energies put the crystal 11 meV per atom above its competing phases of other formulas, which is within the functional's error, so it is taken as level with them, which narrows the chemical potentials' range or fixes them.", "No run was made at a negative charge, since the search stops where PBEsol shows no level of the defect's own for more electrons, so such a state isn't ruled out.", "With the Fermi level less than 0.12 eV above the valence-band top its energy is below zero, so it would form until it had pushed the Fermi level back."]}, "run_times": {"this_property": ["Our DFT code, r²SCAN single point, 2 runs (8 atoms): 5 s (36 k-points) and 15 s (200 k-points) on 4 vCPUs (AMD EPYC).", "Our DFT code, r²SCAN single point with band energies, 2 runs (8 atoms, 36 k-points): 4 s (bands at 3 k-points) and 19 s (bands at 49 k-points) on 4 vCPUs.", "Our DFT code, HSE06 single point (8 atoms, 75 k-points): 49 s on 16 vCPUs (AMD EPYC).", "Our DFT code, r²SCAN single point with band energies (8 atoms, 75 k-points, bands at 4 k-points): 10 s on 4 vCPUs (AMD EPYC).", "Our DFT code, r²SCAN DFPT Γ-point phonons, permittivity and Born charges with their ground state (8 atoms, 5×5×5 k-mesh, 7×7×7 k-mesh for the density and further k-points of its own for the field's response): 66 s on 16 vCPUs (AMD EPYC).", "pydefect, finite-size charge corrections, 5 runs: 2 to 3 s each on 4 vCPUs (AMD EPYC), summing to 12 s.", "Its runs, timed or not, include those on the perfect crystal, and any on an element, but not those behind its hull of competing phases."]}}